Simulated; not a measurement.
{"series": "Grain boundaries in Ir (fcc): symmetric tilt about [1-10]", "what_changes": "the tilt angle, which is 0° on (001)", "about": "These values are gathered from the members' own records, and the series may have further members that aren't given here. A pair of members is compared in the methods that have both. The methods disagree on it if two put it in opposite orders, each by more than any stated margin, and it's otherwise too close to tell if one is within that margin. Signs are counted likewise. A percentage is null where the mean size is within the margin. Agreement between methods doesn't show that they're right.", "quantities": [{"quantity": "the boundary's energy, in J/m²"}, {"quantity": "the work of separation, in J/m²"}, {"quantity": "the excess volume, in Å³/Å²", "methods_and_checks": ["DFT at 0 K in the DFT code, on the lowest form that a search with potentials found, but for any that was set aside. r²SCAN relaxed it, and PBEsol and RPBE are single points, scaled to their own bulk volumes. The parted faces keep the boundary's repeat, with no larger reconstruction, and may keep part of the boundary. This sort missed its lab check, of clean boundaries in metals. The median of three of our higher-energy boundaries stood for a polycrystal. The energies were measured hot, and ours are at 0 K. Works of separation are unchecked."], "members": [{"member": "17.9°, Σ83 (119)[1-10] symmetric tilt boundary", "r²SCAN": 0.29}, {"member": "22.8°, Σ51 (117)[1-10] symmetric tilt boundary", "r²SCAN": 0.32}, {"member": "26.5°, Σ19 (116)[1-10] symmetric tilt boundary", "note": "The grains are distorted even in their middles (an atom's neighbours lie up to 0.18 Å from their places), so the two boundaries interact. ", "r²SCAN": 0.32}, {"member": "31.6°, Σ27 (115)[1-10] symmetric tilt boundary", "r²SCAN": 0.34}, {"member": "38.9°, Σ9 (114)[1-10] symmetric tilt boundary", "note": "Few or none of the search's random starts led straight to this form, so a lower one may well exist. With all its atoms free, the cleaved cell's thin grains or its second boundary changed, and r²SCAN's work of separation was 4.76 J/m². So the half of it around that boundary was held, which can leave the work a few per cent high.", "r²SCAN": 0.31}, {"member": "44.0°, Σ57 (227)[1-10] symmetric tilt boundary", "r²SCAN": 0.2}, {"member": "50.5°, Σ11 (113)[1-10] symmetric tilt boundary", "r²SCAN": 0.13}, {"member": "59.0°, Σ33 (225)[1-10] symmetric tilt boundary", "r²SCAN": 0.24}, {"member": "62.4°, Σ67 (337)[1-10] symmetric tilt boundary", "note": "With all its atoms free, the cleaved cell's thin grains or its second boundary changed, and r²SCAN's work of separation was 4.73 J/m². So the half of it around that boundary was held, which can leave the work a few per cent high.", "r²SCAN": 0.25}, {"member": "70.5°, Σ3 (112)[1-10] symmetric tilt boundary", "r²SCAN": 0.23}, {"member": "80.6°, Σ43 (335)[1-10] symmetric tilt boundary", "note": "The grains are distorted even in their middles (an atom's neighbours lie up to 0.13 Å from their places), so the two boundaries interact. ", "r²SCAN": 0.22}, {"member": "86.6°, Σ17 (223)[1-10] symmetric tilt boundary", "r²SCAN": 0.2}, {"member": "90.6°, Σ99 (557)[1-10] symmetric tilt boundary", "note": "Few or none of the search's random starts led straight to this form, so a lower one may well exist.", "r²SCAN": 0.25}, {"member": "93.4°, Σ17 (334)[1-10] symmetric tilt boundary", "r²SCAN": 0.24}, {"member": "97.0°, Σ57 (445)[1-10] symmetric tilt boundary", "r²SCAN": 0.24}, {"member": "109.5°, Σ3 (111)[1-10] symmetric tilt boundary", "r²SCAN": 0.0}, {"member": "124.1°, Σ41 (443)[1-10] symmetric tilt boundary", "note": "Few or none of the search's random starts led straight to this form, so a lower one may well exist. ", "r²SCAN": 0.22}, {"member": "129.5°, Σ11 (332)[1-10] symmetric tilt boundary", "r²SCAN": 0.28}, {"member": "134.0°, Σ59 (553)[1-10] symmetric tilt boundary", "r²SCAN": 0.3}, {"member": "141.1°, Σ9 (221)[1-10] symmetric tilt boundary", "r²SCAN": 0.3}, {"member": "148.4°, Σ27 (552)[1-10] symmetric tilt boundary", "r²SCAN": 0.33}, {"member": "153.5°, Σ19 (331)[1-10] symmetric tilt boundary", "r²SCAN": 0.33}, {"member": "159.9°, Σ33 (441)[1-10] symmetric tilt boundary", "r²SCAN": 0.33}, {"member": "163.9°, Σ51 (551)[1-10] symmetric tilt boundary", "r²SCAN": 0.29}, {"member": "168.5°, Σ99 (771)[1-10] symmetric tilt boundary", "r²SCAN": 0.25}]}]}